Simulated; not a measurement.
{"formula": "Zr2Ru5GaB2", "space_group": "P4/mbm", "property": "optical response and colour of a metal", "method": {"name": "r²SCAN", "program": "dft", "known_error": "In our tests on 21 metals, its reflectance near 633 nm missed the measured one by 4 percentage points in the median, but by 19 to 28 in copper, TiN and AuAl₂, and in an earlier test by 38 in VN."}, "notes": ["The spectrum is that of independent particles, without local fields or spin–orbit coupling. The free electrons' damping isn't calculated, but taken as 0.1 eV. The transitions between bands are smeared by 0.1 eV, and their lifetimes, which would smooth peaks and dips, are left out.", "A reflectance is a flat surface's at normal incidence, and the colour is that of its mirror reflection in daylight. They and ε are means over polarisations. The film is free-standing and has that mean ε, and the sunlight is AM1.5G. The sphere is far smaller than the wavelength, and a value for a range is a mean over photon energy. The dip is the lowest clear local minimum from 390 to 750 nm, and its place is only rough.", "The lowest plasmon is taken as the first energy at which ε₁ rises through zero with an ε₂ under 2, or under 5 if that zero is sharp. The strongest peak of energy loss can lie far higher. Over 8 eV ε₁ often grazes zero, so the plasmon can be many eV wide, and another zero could have counted. Its energy hasn't been tested against measurement."], "values": {"unscreened_plasma_energy_of_free_electrons_eV": 3.49, "least_unscreened_plasma_energy_over_polarisations_eV": 2.67, "polarisation_of_plasmon_and_onset": "along c", "lowest_plasmon_eV": 14.33, "interband_onset_eV": null, "reflectance_percent": {"450 nm": 50, "550 nm": 46, "633 nm": 48, "650 nm": 48}, "permittivity_at_633_nm": {"ε1": 10, "ε2": 20}, "dip_in_reflectance": {"wavelength_nm": 530, "reflectance_percent": 46}, "interband_ε2": {"0.5 eV": 52, "0.75 eV": 35, "1 eV": 26, "1.25 eV": 22, "1.5 eV": 18, "2 eV": 19, "3 eV": 20, "5 eV": 13}, "colour_CIELAB": {"L*": 74, "a*": 2, "b*": -2, "C*": 3}, "sunlight_absorbed_by_an_opaque_piece_percent": 48, "daylight_through_a_10_nm_film_percent": 24, "width_of_hyperbolic_range_eV": 0.0, "absorption_of_a_small_sphere_in_water_um2_per_um3": {"400 to 700 nm": 8.9, "700 to 1350 nm": 5.6}, "mean_interband_ε2_from_800_to_2500_nm": 29}, "structure": {"cell": {"a": 9.319, "c": 3.07}, "sites": [["Zr", "4g", 0.1751, 0.6751, 0], ["Ru", "2c", 0, 0.5, 0.5], ["Ru", "8j", 0.0708, 0.2155, 0.5], ["Ga", "2a", 0, 0, 0], ["B", "4g", 0.3754, 0.8754, 0]], "relaxed_in": "r²SCAN", "starting_structure": "a calculated one from the Alexandria database"}, "ground_state": {"method": "r²SCAN", "program": "dft", "energy_above_hull_meV_per_atom": 0, "magnetic_order": "none"}, "notes_on_the_results": {"notes": ["The free electrons' plasma energy is 3.49 eV (2.7 across c and 4.7 along c). The plasmon is given for light polarised along c, where the crystal conducts best. That polarisation's ε₁ first rises through zero at 1.05 eV, but with an ε₂ of 15 that is too damped to count as a plasmon. The lowest zero that is sharp, or has little loss, is the plasmon at 14.33 eV.", "Up to 8 eV, the mean ε₂ of the transitions between bands has a local peak of 24 at 3.3 eV. For light polarised along c, the ε₂ of the transitions between bands is already over 1 at 0.3 eV, the lowest energy that is looked at, so no onset is given. A clear window, in which it stays under 1 just above the plasmon, is looked for only where the plasmon lies under 5 eV.", "At 633 nm, depending on the polarisation, it reflects 51% across c and 42% along c, a contrast of 10 points by the unrounded values.", "The absorption of a small sphere of it in water has no strong, clear peak between 0.5 and 5 eV, but rises to 40 μm² per μm³ by 5 eV. The sphere's plasmon needs ε₁ near −3.5 and a small ε₂.", "From 3.55 eV to 4.18 eV, ε₁ is negative for one polarisation and positive for another, and that is the widest of several such stretches. But to count as hyperbolic it has to be larger in size than ε₂ in both, and no such range is 0.05 eV wide. Within that stretch it comes nearest at 3.67 eV, where ε is 1.7 + 19i across c and −2.0 + 23i along c."]}, "run_times": {"this_property": ["r²SCAN single point with independent-particle optics (20 atoms, 224 k-points, 112-point k-mesh for the optics, 280 bands, k·p interpolation between the k-points): 4.8 min on 4 vCPUs (Intel Xeon)."]}}